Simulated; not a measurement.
{"formula": "AgInTe2", "space_group": "I-42d", "property": "surface energy and band edges", "of": {"face": "(0 0 1)", "terminations": ["AgIn, with 2 Te at 1.59 Å beneath it as cut", "2 Te, with AgIn at 1.59 Å beneath it as cut"]}, "method": {"name": "r²SCAN+rVV10 on a slab", "program": "dft"}, "notes": ["The cut breaks 4.8 Ag–Te (2.78 Å) and 4.8 In–Te (2.81 Å) bonds per nm², for the two new faces together.", "The slab's two sides differ, so its energy and stress are their means, and any pair of numbers is in the order of the terminations.", "The slab is bare and stoichiometric. A learned potential (PET-OMat) chose its cut.", "The values leave out spin–orbit coupling.", "The remaining notes are on the crystal's structure and ground state.", "r²SCAN+rVV10 puts Cu's and Ag's filled d levels too high, so such a compound's gap is typically 0.6 to 1.1 eV too narrow, and can close.", "With spin–orbit coupling a gap in r²SCAN+rVV10 is usually too narrow, so it needn't be nearer the real one than the gap without."], "caution": "Some of these results are doubtful; see the notes after them.", "values": {"mean_surface_energy_J_per_m2": null, "ionisation_energy_eV": null, "electron_affinity_eV": null}, "structure": {"cell": {"a": 6.481, "c": 12.74}, "sites": [["Ag", "4a", 0, 0, 0], ["In", "4b", 0, 0, 0.5], ["Te", "8d", 0.2459, 0.25, 0.125]], "relaxed_in": "r²SCAN+rVV10", "starting_structure": "a measured one from the Crystallography Open Database", "slab": {"atoms": 24, "thickness_A": 19.1, "surface_cell": {"a": 6.48, "b": 6.48, "gamma": 90.0}}}, "ground_state": {"method": "r²SCAN+rVV10", "program": "dft", "energy_above_hull_meV_per_atom": 0, "magnetic_order": "none"}, "notes_on_the_results": {"notes": ["As cut, the slab has an electric field inside, from a polar cut or from charge that passes between its sides, and it wasn't relaxed. Another termination of this face needn't have one. Such a field tilts a slab's levels, and makes its energy depend on its thickness. So its figures are unreliable, and none is given as a value."], "on_the_method": {"known_error": "None applies, since it gives no value."}}, "run_times": {"this_property": ["The learned potential PET-OMat, first guess at the structure, which DFT may not use (8 atoms): 10 s on 4 vCPUs (AMD EPYC).", "The learned potential PET-OMat, screening and relaxations of candidate slabs, 3 runs (at most 128 atoms): from 48 s (1 face) to 4.6 min (13 faces) on 16 vCPUs, summing to 6.3 min.", "r²SCAN+rVV10 relaxation in a fixed cell, 6 runs (cell with vacuum): from 4.1 min (24 atoms, 12 k-points, 4 steps) to 19 min (48 atoms, 8 k-points, 6 steps) on 16 vCPUs, summing to 54 min.", "r²SCAN+rVV10 single point, 14 runs: from 30 s (24 atoms, 16 k-points, cell with vacuum) to 4.0 min (40 atoms, 16 k-points, cell with vacuum) on 16 vCPUs, summing to 22 min.", "r²SCAN+rVV10 single point, 3 runs (8 atoms): from 19 s (128 k-points) to 36 s (120 k-points) on 4 vCPUs (AMD EPYC), summing to 86 s.", "r²SCAN+rVV10 single point with band energies, 3 runs (cell with vacuum): from 4.0 min (40 atoms, 16 k-points, bands at 20 k-points) to 16 min (48 atoms, 15 k-points, bands at 14 k-points) on 16 vCPUs, summing to 26 min.", "r²SCAN+rVV10 single point with band energies (8 atoms, 75 k-points, bands at 1 k-point): 19 s on 4 vCPUs (AMD EPYC).", "HSE06 single point, 5 runs: from 58 s (8 atoms, 75 k-points) to 21 min (24 atoms, 9 k-points, cell with vacuum) on 16 vCPUs, summing to 56 min.", "Together these used 44 vCPU-hours.", "These runs were for 4 cuts of its faces together."]}}